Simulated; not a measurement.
{"formula": "Y2NS", "space_group": "R-3m", "property": "electric field gradients and quadrupole couplings", "method": {"name": "r²SCAN", "program": "dft", "known_error": "In our tests on 74 crystals, 83 quadrupole couplings of various elements lay typically 10% from the measured ones, and within 25% four times in five, though small ones can be far off."}, "notes": ["The gradients are for atoms at rest. Vzz is the tensor's principal value of largest size. A coupling is the size of eQVzz/h, for the isotope's tabulated quadrupole moment Q (Stone, IAEA, INDC(NDS)-0833, 2021)."], "caution": "Some of these results are doubtful; see the notes after them.", "structure": {"cell": {"a": 3.626, "c": 18.68}, "sites": [["Y", "6c", 0, 0, 0.2636], ["N", "3a", 0, 0, 0], ["S", "3b", 0, 0, 0.5]], "relaxed_in": "r²SCAN", "starting_structure": "a calculated one from the Alexandria database"}, "values": {"sites": {"Y": {"Vzz_1e21_V_per_m2": 0.65, "asymmetry": 0.0}, "N": {"Vzz_1e21_V_per_m2": 0.05, "asymmetry": 0.0, "Vzz_axis": "along c", "isotope": "14N", "quadrupole_coupling_size_MHz": 0.023, "highest_NQR_line_MHz": 0.017}, "S": {"Vzz_1e21_V_per_m2": 1.93, "asymmetry": 0.0, "isotope": "33S", "quadrupole_coupling_size_MHz": 3.23, "highest_NQR_line_MHz": 1.62}}}, "ground_state": {"method": "r²SCAN", "program": "dft", "energy_above_hull_meV_per_atom": 9, "magnetic_order": "none"}, "notes_on_the_results": {"notes": ["By Löwdin's projections, N's p orbital along the axis of Vzz holds 1.42 electrons, and the two across it 1.41 each on average. These counts move charge from anions to cations, so they compare only between sites with like neighbours, and to about 0.03 electron. In our tests an imbalance of under 0.2 electron followed the gradient poorly.", "At Y and S, a coarser mesh of k-points may change the gradient by up to a quarter, or by 0.04 × 10²¹ V/m² where it is small."]}, "run_times": {"this_property": ["r²SCAN single point with electric field gradients, 2 runs (4 atoms): 7 s (6,250 k-points) and 14 s (16,384 k-points) on 16 vCPUs (AMD EPYC).", "r²SCAN single point (4 atoms, 2,916 k-points): 13 s on 4 vCPUs (AMD EPYC).", "Together these used 6.5 vCPU-minutes."]}}